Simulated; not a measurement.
{"defect": "a vacancy of O", "place": "2.6 Å into the amorphous SiO₂ from interface 4, the lower (001) face of Si under SiO₂", "stack": "Hf₀.₅Zr₀.₅O₂/SiO₂ on Si(001)", "series": ["the O vacancy in a stack of Hf₀.₅Zr₀.₅O₂/SiO₂ on Si(001), by its depth at interface 4, the lower (001) face of Si under SiO₂"], "model": "The clean cell has 289 atoms and is 10.9 × 10.9 Å in the plane. It repeats 16 Å of Si, 6 Å of amorphous SiO₂, 10 Å of amorphous Hf₀.₅Zr₀.₅O₂ and 6 Å of amorphous SiO₂, with no vacuum. The cell is a periodic stack of 16 Å of Si(001), at its own r²SCAN lattice in the plane, and 10 Å of amorphous Hf₀.₅Zr₀.₅O₂, of about 7.5 g/cm³, with 6 Å of amorphous SiO₂ between them on each side. The channel's two faces have 24 Si–O and 4 Si–H bonds, and 2 Si–Si between their own atoms. The film has just enough oxygen to close every shell. The learned potentials NEP89 and PET-MAD melted the film and cooled it over about 160 ps, with restraints that kept the faces' chosen bonds, the layers and a small dipole, and kept it from crystallising. It was chosen from several such quenches for a clean gap and a weak field in the channel, in r²SCAN, as HfO₂/SiO₂ on Si(001), whose elements were then changed. r²SCAN made and undid 12 defects in it, to let it settle, and relaxed its atoms and its period. A real interface has many local structures, and this is only one model.", "method": "Plane-wave PAW DFT in our DFT code, with waves that fade out about a cutoff of 510 eV and end at 561, the one k-point (¼, ¼, ¼) and 0.01 eV of Gaussian smearing. The meta-GGA r²SCAN and the screened hybrid HSE06 each relaxed all the atoms, at a fixed lattice. The learned potential PET-MAD, which knows no charge, relaxed 48 starts near this site and proposed 18 forms. Rough neutral single points, and then the relaxed states' orbitals, suggested which charges could be stable with the Fermi level between about -1.6 and 2.7 eV on HSE06's scale below. No charge past ±4 was tried, nor past ±2 in a cell that differs from the clean one only by an O atom or an added H. r²SCAN relaxed the likeliest forms, and some that were built by rule, with the charge +2, +1, 0 or −1. In each charge that it held, it also relaxed any new form among the lowest two that another learned potential found from those forms and 32 or more distortions. That search had two rounds, whose starts and forms are counted together, repeats included. The second had more and other distortions, and handed up to twice as many forms to r²SCAN. HSE06 relaxed the lowest of them and further starts, with the charge +2, +1 or 0. Each charge's lowest state was then solved again, in every functional, with a free spin and a search for lower electronic states. A charge counts only if it stays at the defect. Its periodic images are removed by this study's own solution of Komsa and Pasquarello's model, with a Gaussian charge and a fitted dipole between layers of calculated permittivity, lined up at the far atoms. As a check, HSE06 relaxed each state again in a cell of twice the area, without that search. A layer's band edges are calculated apart, in the same functional on a k-mesh, and lined up by the potential at its inner atoms. They are the bulk material's, and lack a thin layer's confinement, though a monolayer's are those of the lone sheet. A crystal's have r²SCAN's shift from spin–orbit coupling, which nothing else has, and a glass's lie in the tails of its bands. No energy has vibrations or temperature.", "known_errors": "Against 10 measured levels of dangling bonds at Si and SiC under SiO₂, HSE06 was 0.58 eV off on average (28% of the gap). That failed our check, as it did no better between like cases than predicting no change. On Si its +1/0 levels were on average 0.31 eV too low (28%), and its 0/−1 levels 0.13 eV too high (12%). On SiC those of a C adatom over a second-layer C, which may not be the measured centre, were 2.01 eV too high (62%). Against 46 measured levels of main-group defects in bulk crystals, placed in the middle of such stacks' channels, HSE06 gave a value for 43, and was 0.13 eV off on average (7% of the gap). That missed our marks, but beat predicting no change between like cases. Against 24 measured levels of transition metals placed likewise, HSE06 was 0.18 eV off on average (13% of the gap). That passed our check. Against 9 measured levels in insulators, which are less surely assigned, HSE06 gave a value for 7, and was 0.54 eV off on average (8% of the insulator's calculated gap), mostly too low. That missed our marks, but beat predicting no change between like cases. Against 36 measured valence offsets at insulators, HSE06 was 0.73 eV off on average (36% of their size), mostly too low. That missed our marks, but beat predicting no change between like cases. HSE06's isotropic hyperfine couplings were a median of 22% from 9 measured ones. That missed our marks, but beat predicting no change between like cases. This stack's HSE06 barrier for holes from Si into amorphous SiO₂, as a mean over its interfaces, is 0.60 eV (13%) under the median of 4 laboratories' measurements. This stack's HSE06 barrier for electrons from the valence edge of Si into amorphous SiO₂, as a mean over its interfaces, is 0.63 eV (15%) under the median of 2 laboratories' measurements. A 4×4 k-mesh moved r²SCAN's formation energies of seven defects by up to 0.03 eV (about 1%) in a stack on Si that is 12 Å wide, and a Si vacancy's by 0.18 eV (about 5%) in one of 11 Å. The search for forms had one round unless the method says two, and it can miss a lower one, above all in a glass. After one round, a harder search put some charge over 0.1 eV lower in r²SCAN in 18 of 70 random defects, by 0.55 eV on average (19% of those formation energies) and up to 1.3. After two, a third round did so in 8 of 50 others, by 0.47 eV on average (23% of those formation energies) and up to 1.0. A state with fewer than two unpaired electrons had our DFT code's light search for lower electronic states, and its standard one lowered none of 180 such states. In 139 defects, VASP's r²SCAN levels on the same structures differed by 0.02 eV on average (0.8% of the first layer's HSE06 gap).", "notes": ["In HSE06 these atoms have left their sites in the clean stack, by up to 2.3 Å: in charge +2, O109; in charge 0, O276. The energies and levels of such a charge include that rearrangement.", "A cell of twice the area moves HSE06's energy of charge +1 by +0.53 eV, so the values aren't converged to better than that.", "In HSE06's charge +2 and 0 the atoms that have moved or rebonded reach nearly or right across the cell, so that form may need its own periodic images. ", "The defect may have further levels in its own layer's wider gap, since a charge whose orbital lies in the bands of Si can't be kept on it here.", "At a level outside the gap of Si, one of the two charges would in time give its carrier to those bands. It stays at the defect here, since this thin cell's gap is wider or its own atoms hold it."], "conventions": "Edges, levels and orbitals count from each functional's own valence edge of Si, where that layer comes nearest to the defect. A formation energy has the Fermi level there, and exchanges atoms with O₂ molecules. Atoms keep their numbers in the clean stack. The near atoms' places count from the defect's centre, with z across the layers. Each is at its periodic image nearest that, so a bond may cross the cell's edge. An IAO charge is an atom's charge in our DFT code's intrinsic atomic orbitals. A distortion includes any shift of whole layers against each other, which so small a cell can exaggerate.", "the_site_in_the_clean_stack_in_HSE06": {"atoms": [{"atom": "O194", "bonds_angstrom": ["Si 1.639", "Si 1.645"], "bond_angles_degrees": [167.1], "iao_charge": -0.92}], "distances_between_its_neighbours_angstrom": [3.26]}, "band_edges_eV": {"HSE06": {"Si": {"valence": 0.0, "conduction": 1.13}, "amorphous Hf₀.₅Zr₀.₅O₂": {"valence": -3.29, "conduction": 2.02}, "amorphous SiO₂": {"valence": -3.81, "conduction": 3.66}}, "HISS": {"Si": {"valence": 0.0, "conduction": 1.41}, "amorphous Hf₀.₅Zr₀.₅O₂": {"valence": -3.7, "conduction": 2.41}, "amorphous SiO₂": {"valence": -4.33, "conduction": 4.21}}, "TASK": {"Si": {"valence": 0.0, "conduction": 1.0}, "amorphous Hf₀.₅Zr₀.₅O₂": {"valence": -3.05, "conduction": 1.95}, "amorphous SiO₂": {"valence": -3.59, "conduction": 4.9}}, "r²SCAN": {"Si": {"valence": 0.0, "conduction": 0.76}, "amorphous Hf₀.₅Zr₀.₅O₂": {"valence": -2.8, "conduction": 1.42}, "amorphous SiO₂": {"valence": -3.23, "conduction": 3.14}}, "G₀W₀ from HSE06, in the bulk crystal, on HSE06's scale, with no like correction to the defect's levels": {"known_error": "G₀W₀'s edges aren't shown to be better than the hybrids'. It has no vertex terms or vibrations, its gap of Si is 1.41 eV, or 26% over the 1.12 measured at room temperature, and a start from r²SCAN made seven crystals' gaps 6 to 15% narrower.", "Si": {"valence": -0.55, "conduction": 0.86}}}, "lowest held charges as the Fermi level rises through the gap of Si": {"HSE06": ["+2", "0"], "HISS": ["+2", "0"], "TASK": ["+2", "0"], "r²SCAN": ["0"]}, "charge_transition_levels": [{"charges": "+2/+1", "eV": {"HSE06": 1.1, "HISS": 1.25, "TASK": 0.68, "r²SCAN": 0.8}, "against Si": {"in the gap": ["HSE06", "HISS", "TASK"], "over the conduction edge": ["r²SCAN"]}, "in_HSE06": {"both_charges_can_be_the_lowest": false, "mass_weighted_distortion_angstrom_root_u": 17.1, "note": "The two charges differ in their bonds, so the distortion and any relaxation energy include that rebonding, which may have a barrier.", "from the edges of Si, eV": {"over_valence": 1.1, "under_conduction": 0.02}, "from the edges of amorphous Hf₀.₅Zr₀.₅O₂, eV": {"over_valence": 4.39, "under_conduction": 0.92}, "from the edges of amorphous SiO₂, eV": {"over_valence": 4.91, "under_conduction": 2.56}}}, {"charges": "+2/0", "eV": {"HSE06": 0.02, "HISS": 0.16, "TASK": 0.05, "r²SCAN": -0.19}, "against Si": {"in the gap": ["HSE06", "HISS", "TASK"], "under the valence edge": ["r²SCAN"]}, "in_HSE06": {"both_charges_can_be_the_lowest": true, "mass_weighted_distortion_angstrom_root_u": 24.1, "note": "The two charges differ in their bonds, so the distortion and any relaxation energy include that rebonding, which may have a barrier.", "from the edges of Si, eV": {"over_valence": 0.02, "under_conduction": 1.11}, "from the edges of amorphous Hf₀.₅Zr₀.₅O₂, eV": {"over_valence": 3.3, "under_conduction": 2.0}, "from the edges of amorphous SiO₂, eV": {"over_valence": 3.83, "under_conduction": 3.64}}}, {"charges": "+1/0", "eV": {"HSE06": -1.07, "HISS": -0.94, "TASK": -0.58, "r²SCAN": -1.18}, "against Si": {"under the valence edge": ["HSE06", "HISS", "TASK", "r²SCAN"]}, "in_HSE06": {"both_charges_can_be_the_lowest": false, "mass_weighted_distortion_angstrom_root_u": 17.1, "that without the shift of the whole Si against the rest": 14.6, "note": "The two charges differ in their bonds, so the distortion and any relaxation energy include that rebonding, which may have a barrier.", "from the edges of Si, eV": {"over_valence": -1.07, "under_conduction": 2.19}, "from the edges of amorphous Hf₀.₅Zr₀.₅O₂, eV": {"over_valence": 2.22, "under_conduction": 3.09}, "from the edges of amorphous SiO₂, eV": {"over_valence": 2.74, "under_conduction": 4.73}}}], "U = E(q+1) + E(q−1) − 2E(q), in eV, by q": {"+1": {"HSE06": -2.17, "HISS": -2.18, "TASK": -1.26, "r²SCAN": -1.99}}, "charge_states": [{"charge": "+2", "formation_energy_eV": {"HSE06": 5.44, "HISS": 5.54, "r²SCAN": 6.1}, "in_HSE06": {"net_spin_moment_mu_B": 0, "atoms": [{"atom": "Si243", "bonds_angstrom": {"O111": 1.597, "O232": 1.624, "O276": 1.653, "O157": 1.673}, "bond_angles_degrees": [103.1, 103.9, 106.9, 110.7, 114.1, 118.4], "iao_charge": 1.83, "iao_charge_in_the_clean_stack": 1.84}, {"atom": "Si228", "bonds_angstrom": {"O112": 1.584, "O209": 1.594, "O152": 1.63, "O161": 1.838}, "bond_angles_degrees": [85.3, 109.6, 113.3, 113.6, 115.3, 116.0], "iao_charge": 1.82, "iao_charge_in_the_clean_stack": 1.82}, {"atom": "Si1", "bonds_angstrom": {"O109": 1.638, "O111": 1.669, "Si9": 2.346, "Si2": 2.482}, "bond_angles_degrees": [105.6, 106.7, 107.0, 108.9, 113.3, 115.6], "iao_charge": 1.04, "iao_charge_in_the_clean_stack": 1.06}, {"atom": "Si10", "bonds_angstrom": {"O109": 1.68, "Si4": 2.325, "Si19": 2.384, "Si18": 2.391}, "bond_angles_degrees": [102.0, 102.6, 105.9, 114.5, 115.1, 116.3], "iao_charge": 0.5, "iao_charge_in_the_clean_stack": -0.13}, {"atom": "Si2", "bonds_angstrom": {"O112": 1.74, "Si13": 2.396, "Si12": 2.403, "Si1": 2.482}, "bond_angles_degrees": [96.5, 101.7, 108.4, 110.2, 116.1, 123.9], "iao_charge": 0.45, "iao_charge_in_the_clean_stack": 1.06}, {"atom": "O109", "bonds_angstrom": {"Si1": 1.638, "Si10": 1.68}, "bond_angles_degrees": [131.8], "iao_charge": -0.89, "iao_charge_in_the_clean_stack": -0.92}, {"atom": "Hf126", "bonds_angstrom": {"O227": 1.947, "O137": 1.988, "O188": 2.067, "O219": 2.074, "O133": 2.238, "O267": 2.666}, "iao_charge": 1.53, "iao_charge_in_the_clean_stack": 1.54}, {"atom": "O187", "bonds_angstrom": {"Si224": 1.623, "Hf266": 2.04}, "bond_angles_degrees": [152.2], "iao_charge": -0.86, "iao_charge_in_the_clean_stack": -0.85}], "distances_across_the_defect_angstrom": {"Si243–Si228": 4.71}, "new_bonds_angstrom": {"Si1–Si2": 2.48, "Si10–O109": 1.68, "Hf126–O267": 2.67, "O155–Zr278": 2.24, "O157–Si243": 1.67, "O161–Si228": 1.84}, "broken_bonds_angstrom": {"Si1–Si10": 3.03, "Si2–O109": 3.35, "Hf126–O187": 3.06}, "largest_move_of_a_host_atom_angstrom": {"within 5 Å": 2.1, "beyond": 0.61}, "included_correction_for_periodic_images_eV": 0.02, "near_atoms_angstrom": {"O111": [-1.32, -0.26, 1.27], "Si243": [-2.01, 0.14, -0.11], "O232": [-1.46, -0.98, -1.15], "O157": [-1.62, 1.71, -0.53], "O209": [2.04, 0.47, -1.41], "O112": [2.14, 0.94, 1.24], "Si228": [2.7, 0.13, 0.0], "Si1": [-0.57, -0.6, 2.73], "Si224": [-0.8, -1.99, -2.21], "Si181": [1.35, -0.05, -2.81], "O267": [0.76, -1.56, -2.59], "O235": [0.06, 0.87, -3.09], "O152": [2.85, -1.47, 0.28], "Si2": [1.55, 0.68, 2.86], "O113": [-0.81, 3.12, 1.6], "O109": [-0.18, -2.19, 2.89], "O276": [-3.66, 0.12, -0.21], "Zr278": [-0.93, 2.71, -2.8], "O187": [-0.54, -3.57, -1.93], "O133": [-1.52, -1.8, -3.67], "O161": [4.53, 0.12, -0.17], "Si9": [-2.15, -0.12, 4.39], "Si12": [0.71, 2.44, 4.27], "Si10": [0.59, -3.02, 4.12], "Si13": [3.27, -0.26, 4.23], "O188": [0.21, -0.86, -5.41], "Hf126": [0.08, -2.84, -4.83], "Si4": [1.76, -4.66, 2.96], "Hf266": [0.3, -5.37, -2.4], "Si18": [1.92, -1.66, 5.57], "O219": [0.92, -4.62, -4.16], "O137": [1.88, -2.77, -5.68], "Si19": [-0.8, -4.33, 5.55], "O227": [-0.64, -3.67, -6.44]}}, "higher_forms_without_the_electronic_search": {"r²SCAN": [{"eV_higher": 1.41, "net_spin_moment_mu_B": 0, "new_bonds_angstrom": {"O161–Si228": 1.82}}]}}, {"charge": "+1", "formation_energy_eV": {"HSE06": 6.55, "HISS": 6.79, "r²SCAN": 6.9}, "in_HSE06": {"net_spin_moment_mu_B": 1, "atoms": [{"atom": "Si243", "bonds_angstrom": {"O111": 1.635, "O232": 1.638, "O276": 1.691}, "bond_angles_degrees": [104.9, 105.4, 119.3], "iao_charge": 1.39, "iao_charge_in_the_clean_stack": 1.84}, {"atom": "Si228", "bonds_angstrom": {"O112": 1.59, "O209": 1.595, "O152": 1.633, "O161": 1.814}, "bond_angles_degrees": [85.5, 110.7, 110.8, 113.4, 113.9, 117.9], "iao_charge": 1.82, "iao_charge_in_the_clean_stack": 1.82}], "distances_across_the_defect_angstrom": {"Si243–Si228": 4.92}, "new_bonds_angstrom": {"O161–Si228": 1.81}, "largest_move_of_a_host_atom_angstrom": {"within 5 Å": 1.14, "beyond": 0.43}, "hirshfeld_spins": {"Si243": 0.64}, "hyperfine_couplings_MHz": [{"atom": "Si243", "isotope": "Si-29", "isotropic": -1268.1, "principal_values": [-1380.0, -1212.6, -1211.7]}, {"atom": "O276", "isotope": "O-17", "isotropic": -89.4, "principal_values": [-110.2, -79.6, -78.4]}, {"atom": "O111", "isotope": "O-17", "isotropic": -58.6, "principal_values": [-86.2, -45.6, -44.1]}, {"atom": "O232", "isotope": "O-17", "isotropic": -59.3, "principal_values": [-81.2, -48.8, -47.7]}], "localised_orbitals": [{"eV": -1.55, "spin": "up", "filling": 1.0, "share_on_the_near_atoms": 0.39, "largest_shares": {"Si243": 0.23, "O111": 0.04, "O232": 0.04}}, {"eV": 1.59, "spin": "down", "filling": 0.0, "share_on_the_near_atoms": 0.52, "largest_shares": {"Si243": 0.29, "O111": 0.05, "O276": 0.05}}], "included_correction_for_periodic_images_eV": 0.03, "near_atoms_angstrom": {"Si243": [-2.08, -0.54, 0.14], "O109": [0.49, -0.14, 2.47], "O232": [-1.72, -1.64, -1.02], "O209": [2.09, 0.63, -1.4], "O111": [-1.71, -1.29, 1.55], "O267": [0.69, -1.4, -2.25], "Si228": [2.78, 0.26, 0.0], "O112": [2.38, 1.13, 1.27], "O157": [-1.13, 2.63, -0.87], "Si181": [1.33, 0.0, -2.73], "O152": [2.85, -1.35, 0.28], "Si224": [-0.83, -2.03, -2.28], "Si1": [-0.76, -1.12, 2.92], "O235": [0.05, 0.86, -3.16], "Si2": [1.75, 0.85, 2.83], "O276": [-3.68, -0.08, -0.15], "O113": [-0.63, 3.37, 1.59], "Zr278": [-1.01, 2.63, -2.82], "O161": [4.58, 0.16, -0.17]}}, "change of HSE06's formation energy in a cell of twice the area, eV": 0.53}, {"charge": "0", "formation_energy_eV": {"HSE06": 5.48, "HISS": 5.85, "r²SCAN": 5.72}, "in_HSE06": {"net_spin_moment_mu_B": 0, "atoms": [{"atom": "Si243", "bonds_angstrom": {"O111": 1.649, "O232": 1.676}, "bond_angles_degrees": [101.5], "iao_charge": 0.96, "iao_charge_in_the_clean_stack": 1.84}, {"atom": "Si228", "bonds_angstrom": {"O161": 1.61, "O209": 1.613, "O152": 1.613, "O112": 1.617}, "bond_angles_degrees": [101.4, 106.6, 109.1, 109.5, 112.5, 117.1], "iao_charge": 1.83, "iao_charge_in_the_clean_stack": 1.82}, {"atom": "O161", "bonds_angstrom": {"Si131": 1.603, "Si228": 1.61}, "bond_angles_degrees": [134.9], "iao_charge": -0.94, "iao_charge_in_the_clean_stack": -0.93}, {"atom": "Si185", "bonds_angstrom": {"O115": 1.591, "O199": 1.597, "O152": 1.631, "O276": 1.645}, "bond_angles_degrees": [106.8, 108.4, 108.8, 110.1, 110.8, 111.9], "iao_charge": 1.81, "iao_charge_in_the_clean_stack": 1.83}, {"atom": "O276", "bonds_angstrom": {"Si131": 1.599, "Si185": 1.645}, "bond_angles_degrees": [128.3], "iao_charge": -0.91, "iao_charge_in_the_clean_stack": -0.9}], "distances_across_the_defect_angstrom": {"Si243–Si228": 5.31}, "new_bonds_angstrom": {"Hf126–O267": 2.54, "O161–Si228": 1.61, "Si185–O276": 1.64}, "broken_bonds_angstrom": {"O161–Si185": 3.09, "Si243–O276": 3.33}, "largest_move_of_a_host_atom_angstrom": {"within 5 Å": 2.17, "beyond": 2.3}, "localised_orbitals": [{"eV": -1.77, "spin": "both", "filling": 1.0, "share_on_the_near_atoms": 0.41, "largest_shares": {"Si243": 0.29, "O111": 0.05}}], "included_correction_for_periodic_images_eV": 0.0, "near_atoms_angstrom": {"O209": [1.48, 0.31, -1.26], "O232": [-1.47, -1.75, -0.9], "Si228": [2.59, 0.42, -0.09], "O109": [0.63, -0.32, 2.64], "O112": [2.15, 1.17, 1.27], "O111": [-1.04, -2.04, 1.62], "Si243": [-2.25, -1.65, 0.58], "Si181": [1.11, -0.08, -2.78], "O157": [-1.2, 2.64, -0.88], "O267": [0.59, -1.62, -2.72], "O235": [-0.2, 0.77, -3.18], "Si224": [-0.95, -2.13, -2.34], "O152": [3.24, -1.01, 0.28], "Si1": [-0.48, -1.45, 3.05], "Si2": [1.79, 0.8, 2.84], "O113": [-0.62, 3.4, 1.56], "Zr278": [-1.18, 2.61, -2.82], "O161": [3.75, 1.26, -0.82], "Si185": [4.82, -1.42, 0.29], "O276": [-5.13, -0.11, -0.04], "Si131": [5.35, 1.23, -0.82], "O199": [5.1, -2.54, -0.82], "O115": [5.16, -1.93, 1.75]}}, "higher_forms_without_the_electronic_search": {"r²SCAN": [{"eV_higher": 0.16, "net_spin_moment_mu_B": 0, "new_bonds_angstrom": {"Hf126–O267": 2.54, "O161–Si228": 1.61, "Si185–O276": 1.65}, "broken_bonds_angstrom": {"O161–Si185": 3.09, "Si243–O276": 4.95}}, {"eV_higher": 0.67, "net_spin_moment_mu_B": 0}, {"eV_higher": 0.86, "net_spin_moment_mu_B": 0, "new_bonds_angstrom": {"Si1–Si2": 2.4, "Si9–O109": 1.65, "Hf126–O267": 2.46, "O161–Si228": 1.62, "Si185–O276": 1.65}, "broken_bonds_angstrom": {"Si1–Si9": 3.04, "Si2–O109": 3.46, "O161–Si185": 3.08, "Si243–O276": 4.95}}, {"eV_higher": 1.74, "net_spin_moment_mu_B": 0, "new_bonds_angstrom": {"O161–Si228": 1.8}}, {"eV_higher": 1.81, "net_spin_moment_mu_B": 0, "new_bonds_angstrom": {"Si1–Si2": 2.45, "Si9–O109": 1.64}, "broken_bonds_angstrom": {"Si1–Si9": 3.05, "Si2–O109": 3.53}}, {"eV_higher": 1.94, "net_spin_moment_mu_B": 0, "new_bonds_angstrom": {"O161–Si228": 1.81}}]}}], "to_add_to_HSE06's_formation_energies_eV": {"with O from amorphous SiO₂ that is in equilibrium with the element Si": -4.29}, "charges_tried_and_not_held": {"r²SCAN": {"−1": "an electron lay in the stack's own empty states, wholly or in part"}}, "agreement_of_the_functionals": {"formation_energies_of_one_sign": "3 of 3"}, "run_times": ["r²SCAN relaxation in our DFT code, 25 runs (288 to 289 atoms): 129 to 1,293 s each on 16 vCPUs (AMD EPYC, Intel Xeon, Intel Xeon 6975P-C).", "search of the defect's forms with the learned potential PET-MAD, 2 runs (288 atoms): 442 to 464 s each on 16 vCPUs (AMD EPYC).", "r²SCAN single point with a search for lower states in our DFT code, 7 runs (288 to 289 atoms): 189 to 1,282 s each on 32 vCPUs (AMD EPYC, Intel Xeon).", "r²SCAN rough single points on the proposed forms in our DFT code, 3 runs (288 atoms): 101 to 316 s each on 16 vCPUs (AMD EPYC, Intel Xeon).", "relaxations with a learned potential, and not DFT, 6 runs (288 atoms): 7 to 15 s each on one shared H100.", "HSE06 relaxation in our DFT code, 4 runs (288 to 289 atoms): 427 to 782 s each on 32 vCPUs (AMD EPYC, Intel Xeon).", "HSE06 single point with a search for lower states in our DFT code, 4 runs (288 to 289 atoms): 1,316 to 2,001 s each on 32 vCPUs (AMD EPYC, Intel Xeon).", "HISS single point with a search for lower states in our DFT code, 4 runs (288 to 289 atoms): 1,552 to 4,688 s each on 32 vCPUs (AMD EPYC, Intel Xeon).", "TASK single point with a search for lower states in our DFT code, 4 runs (288 to 289 atoms): 173 to 461 s each on 32 vCPUs (AMD EPYC, Intel Xeon).", "HSE06 relaxation in our DFT code (578 atoms): 70 s on one H200.", "HSE06 relaxation in our DFT code, 3 runs (577 atoms): 83 to 326 s each on one H100."]}